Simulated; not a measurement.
{"formula": "K2Ga3", "space_group": "I4/mmm", "property": "Bader charges", "method": {"name": "r²SCAN, with Bader's analysis of the density", "program": "our DFT code", "known_error": "In our tests on over 100 crystals, our DFT code's and VASP's mean charges of an element differed by 0.01 e in the median, and by about 0.3 e at most, in perchlorates, where our DFT code's match a calculation with all the electrons."}, "notes": ["Sites are numbered by element in the order of the structure's list, and are given only where an element's atoms differ by 0.05 e or more.", "A Bader charge is not an oxidation state: in a salt it's usually smaller, and in an alloy it also counts how the atoms share the space.", "Our own script averages the atoms' charges, and gives any maximum of the density on a bond between two like atoms of a non-metal or metalloid to those atoms."], "values": {"mean_charges_e": {"K": 0.73, "Ga": -0.49}, "charges_of_unlike_sites_e": {"Ga1": -0.67, "Ga2": -0.39}, "mean_basin_volumes_Å3": {"K": 23.4, "Ga": 29.9}}, "structure": {"cell": {"a": 6.1, "c": 14.677}, "sites": [["K", "4d", 0, 0.5, 0.25], ["K", "4e", 0, 0, 0.3907], ["Ga", "4e", 0, 0, 0.1387], ["Ga", "8i", 0.2943, 0, 0]], "relaxed_in": "r²SCAN", "starting_structure": "a calculated one from the Materials Project"}, "ground_state": {"method": "r²SCAN", "program": "our DFT code", "energy_above_hull_meV_per_atom": 0, "magnetic_order": "none"}, "notes_on_the_results": {"notes": ["The remaining notes are on the crystal's structure and ground state.", "At its size, the gap in r²SCAN is typically 20 to 40% too narrow, by our tests, and can be under half the real one."]}, "run_times": {"this_property": ["Our DFT code, r²SCAN single point with Bader charges (10 atoms, 147 k-points): 20 s on 4 vCPUs (AMD EPYC)."]}}